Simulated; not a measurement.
{"formula": "W2O2(PO4)(P2O7)", "space_group": "P-1", "property": "magnetic ground state among collinear orders", "method": {"name": "r²SCAN+U (U = 3 eV on W)", "program": "dft", "known_error": "On oxides and halides with a U in our tests, it told rightly whether a magnet has a net moment or is an antiferromagnet in 158 of 184, missed measured ordered moments by 0.3 μB on average, and gave an order to 10 of 11 that really have none. Its competing phases and elements may have used one too. Put on one zero, their energies agreed within 0.13 meV per atom in nine of ten, but about one magnetic run in fifty ended in another state."}, "notes": ["The moments are spins alone, and a site's is that within a sphere whose radius is about 0.4 of its atom's shortest bond. That holds only a third to three quarters of a 4d or 5d ion's spin.", "A label such as W2 counts that element's sites, in the structure's order.", "The values with spin–orbit coupling rest on a further run, with no atom moved and the spins started along c. All the others leave it out.", "The gap in r²SCAN+U may be too narrow, but a U on Mo or W can also open a gap in a crystal that is really a metal.", "The magnetic orders were compared without spin–orbit coupling, which is strong on W, and can change which is lowest.", "A U can give moments to a compound with one d electron that really has none, as it does the metal SrVO₃, and VO₂, whose ions really pair."], "caution": "Some of these results are doubtful; see the notes after them.", "structure": {"cell": {"a": 6.346, "b": 6.907, "c": 12.419, "alpha": 81.45, "beta": 87.1, "gamma": 76.13}, "sites": [["W", "2i", 0.1951, 0.1723, 0.1278], ["W", "2i", 0.2389, 0.1868, 0.6218], ["P", "2i", 0.1347, 0.3782, 0.354], ["P", "2i", 0.2614, 0.9912, 0.8785], ["P", "2i", 0.279, 0.7436, 0.3141], ["O", "2i", 0.0812, 0.8098, 0.3857], ["O", "2i", 0.0943, 0.5019, 0.6395], ["O", "2i", 0.1036, 0.8534, 0.875], ["O", "2i", 0.1614, 0.2135, 0.2784], ["O", "2i", 0.1442, 0.4206, 0.081], ["O", "2i", 0.2182, 0.1691, 0.7899], ["O", "2i", 0.2379, 0.2786, 0.4606], ["O", "2i", 0.237, 0.0645, 0.9901], ["O", "2i", 0.2713, 0.8669, 0.2021], ["O", "2i", 0.2833, 0.5191, 0.2936], ["O", "2i", 0.3297, 0.9354, 0.626], ["O", "2i", 0.4814, 0.7282, 0.3767], ["O", "2i", 0.4916, 0.8559, 0.8712]], "relaxed_in": "r²SCAN+U (U = 3 eV on W)", "starting_structure": "a calculated one from the Alexandria database"}, "values": {"magnetic_order": "ferromagnetic", "kind_of_order_is_decided_in_this_method": false, "net_moment_μB_per_formula_unit": 1.0, "magnetisation_T": 0.045, "site_moments_μB": {"W2": 0.34, "O11": -0.08}, "with_spin_orbit": {"sizes_of_spin_moments_μB": {"W": {"from": 0.0, "to": 0.33}}, "net_spin_moment_μB_per_formula_unit": 0.98}, "without_it_on_the_same_k_points": {"sizes_of_spin_moments_μB": {"W": {"from": 0.0, "to": 0.34}}, "net_spin_moment_μB_per_formula_unit": 1.0}, "list_of_orders": [{"order": "spins opposed in none of the W2–W2 pairs at 4.90 Å, none at 5.27 Å, all at 5.66 Å and all at 9.89 Å", "energy_meV_per_magnetic_atom": -0.4}, {"order": "spins opposed in none of the W2–W2 pairs at 4.90 Å, none at 5.27 Å, all at 5.66 Å and none at 9.89 Å", "energy_meV_per_magnetic_atom": -0.4}, {"order": "spins opposed in all of the W2–W2 pairs at 4.90 Å, none at 5.27 Å, none at 5.66 Å and all at 9.89 Å", "energy_meV_per_magnetic_atom": -0.4}, {"order": "spins opposed in all of the W2–W2 pairs at 4.90 Å, none at 5.27 Å, none at 5.66 Å and none at 9.89 Å", "energy_meV_per_magnetic_atom": -0.4}, {"order": "parallel spins", "energy_meV_per_magnetic_atom": 0}]}, "ground_state": {"method": "r²SCAN+U", "program": "dft", "energy_above_hull_meV_per_atom": 1}, "notes_on_the_results": {"notes": ["By their coarse meshes of k-points, the list's energies can be several meV off.", "The lowest orders that were compared lie within 1 meV per magnetic atom of each other, so in this method the crystal would order only below about 10 K, if at all, unless other pairs of spins couple more strongly.", "The magnetic order is undecided, since the lowest states are too close to rank with confidence. One of them has opposed spins and no net moment, and the values are for another.", "No state is clearly lower than this one, of those found from 17 collinear starts. The list's distances and energies, per magnetic atom, are from rougher runs with fewer k-points, on the structure relaxed from parallel spins. With the full k-points, and relaxed only where that promised a gain, the best other state lies 0.4 meV per magnetic atom lower. That is so slight that parallel spins are shown by convention. The gap depends on the order: in r²SCAN+U and on the same k-points, another state, with opposed spins and no net moment, has a gap that is 0.13 eV wider. The list leaves out further states, from −0.2 up. The atoms that count as magnetic here are half of the W.", "The electrons with a U may settle in several states, and this is the lowest that a search found in this cell."]}}